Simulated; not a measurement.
{"formula": "UCo2", "space_group": "Fd-3m", "property": "relaxed structure and formation energy", "method": {"name": "r²SCAN", "program": "dft", "known_error": "On compounds of Pa to Cm in our tests, with or without rVV10, it missed over 50 measured formation enthalpies by 0.07 to 0.08 eV per atom and 147 volumes by 2.2% on average."}, "notes": ["A learned potential took the relaxation's first steps, and DFT finished it. No distortion of lower symmetry was looked for, except any that an order of spins or orbitals brings, so the crystal may be unstable against one.", "The values with spin–orbit coupling rest on a further run, with no atom moved and the spins started along c. All the others leave it out. With Pa to Cm we haven't tested the coupling's effect on the formation energy, which can differ much between functionals.", "The hull is built from a list of measured and predicted phases of these elements, in the same method. Most of those were relaxed by a learned potential and then loosely by DFT, which in a few left the potential's cell as it was.", "In our tests the cohesive energies of 22 transition metals missed by 0.4 eV per atom on average, and a compound carries its elements' errors in proportion.", "In our tests the cohesive energies of Th to Cm missed by up to 1 eV per atom.", "The states at the Fermi level are averaged over about 0.1 eV.", "r²SCAN puts the magnetic metals Cr, Fe and Co too low in energy beside many of their compounds, so one that has been made can seem unstable, most of all where that element is among its competing phases. In our tests, the formation energies of CoSb, Co₂P, Zr₂Co, HfCo₂, FeGe, FeSi and Cr₃Si lay about 0.1 to 0.2 eV per atom above measured ones, but those of Pt's alloys with Cr or Fe (CrPt₃, FePt, FePt₃ and Fe₃Pt) lay about as far below.", "A partly filled 5f shell has several states in r²SCAN, and a calculation can end in one that is up to 0.1 eV per atom above the lowest, with another gap and another ranking of the magnetic orders. In our tests, r²SCAN's volumes for metals with moments on uranium ran from 4% too small to 7% too large.", "The moments on uranium are the spins alone, without the orbital moment, which opposes the spin and is usually as large or larger. The real moments on uranium, and their order, may be quite different, and in many such metals they vanish.", "Uranium has no stable isotope, so this crystal is radioactive.", "DFT can miss strong correlation in the 5f bands of uranium, so the real states at the Fermi level may be quite different.", "r²SCAN can give a metal moments that are too large, or that the real one lacks, and can choose the wrong order."], "caution": "Some of these results are doubtful; see the notes after them.", "structure": {"origin_choice": 2, "cell": {"a": 6.883}, "sites": [["U", "8a", 0.125, 0.125, 0.125], ["Co", "16d", 0.5, 0.5, 0.5]], "relaxed_in": "r²SCAN", "before_relaxation": {"source": "a measured one from the Crystallography Open Database", "space_group": "Fd-3m", "origin_choice": 2, "cell": {"a": 6.978}, "sites": [["U", "8a", 0.125, 0.125, 0.125], ["Co", "16d", 0.5, 0.5, 0.5]]}}, "values": {"formation_energy_eV_per_atom": -0.083, "energy_above_hull_meV_per_atom": 10, "cohesive_energy_eV_per_atom": 5.06, "band_gap_eV": 0.0, "states_at_fermi_level_per_eV_per_atom": 0.85, "unenhanced_sommerfeld_coefficient_mJ_per_K2_per_mol_of_atoms": 2.0, "density_g_per_cm3": 14.5, "volume_Å3_per_atom": 13.59, "magnetic_order": "ferrimagnetic", "kind_of_order_is_decided_in_this_method": true, "net_moment_μB_per_formula_unit": 0.81, "formation_energy_with_spin_orbit_eV_per_atom": -0.128, "band_gap_with_spin_orbit_eV": 0.0, "states_at_fermi_level_with_spin_orbit_per_eV_per_atom": 0.91, "dimensions_of_bonding": 3, "is_polar": false, "nearest_neighbours_Å": {"Co–Co": 2.43, "U–Co": 2.85}, "neighbours": {"U": "12 Co at 2.85 Å and 4 U at 2.98 Å", "Co": "6 Co at 2.43 Å and 6 U at 2.85 Å [icosahedron]"}, "lowest_mixture_of_other_formulas": [{"formula": "UCo3", "space_group": "Pm-3m", "share_of_atoms": 0.667, "formation_energy_eV_per_atom": -0.074, "structure_is_by_analogy": true}, {"formula": "UCo", "space_group": "I2_13", "share_of_atoms": 0.333, "formation_energy_eV_per_atom": -0.128, "structure_is_from": "the Materials Project"}], "energy_above_that_mixture_meV_per_atom": 10}, "measured": ["Measured at an unlisted temperature: a = 6.978 Å (U.S. Atomic Energy Commission Report 7405, 1, 1946; COD 1525004). Cells that old were often given in kX units, and so may be 0.2% too short. The relaxed volume is 4.0% smaller.", "Measurements find no magnetic order (quoted by Zaremba et al., Inorganic Chemistry, 2026).", "The measured melting point is 1458 K (assessed by the Alloy Phase Diagram Program).", "Measured: Sommerfeld coefficient 11.8 mJ/(K²·mol of atoms) (enhanced by spin fluctuations, fit with T^3 lnT term below 6 K, specific heat).", "Measured: band gap 0 eV (a metal, no gap).", "Measured: density 13.83 g/cm³ (C15).", "Measured: volume 14.16 Å³/atom (diffraction)."], "notes_on_the_results": {"notes": ["The formation energy is relative to α-U and ferromagnetic fcc Co (lower in r²SCAN than its usual form).", "Learned potentials relaxed some other structures of this formula and put them higher, and DFT didn't calculate them, so one may still be lower. The nearest is in space group P6_3/mmc, and is estimated to lie about 25 meV per atom higher.", "The relaxed crystal is itself among the listed phases, one from the Materials Project, and the Materials Project or the COD lists a sample in its space group."]}, "run_times": {"relaxation_and_ground_state": ["r²SCAN single point, 11 runs: from 7 s (6 atoms, 8×8×8 k-mesh, light settings) to 4.2 min (6 atoms, 8×8×8 k-mesh, spin-polarised, light settings) on 4 vCPUs (AMD EPYC), summing to 14 min.", "r²SCAN single point, 3 runs (12 atoms, spin-polarised): from 30 s (500 k-points) to 61 s (256 k-points, light settings) on 16 vCPUs (AMD EPYC), summing to 2.5 min.", "r²SCAN relaxation (6 atoms, 8×8×8 k-mesh, spin-polarised, 4 steps): 73 s on 4 vCPUs (AMD EPYC).", "r²SCAN relaxation (12 atoms, 256 k-points, spin-polarised, 5 steps): 61 s on 16 vCPUs (AMD EPYC).", "r²SCAN single point with band energies (6 atoms, 10×10×10 k-mesh, bands at 108 k-points, spin-polarised): 52 s on 4 vCPUs (AMD EPYC).", "r²SCAN single point with density of states (6 atoms, 6×6×6 k-mesh, 12×12×12 k-mesh for the density of states, spin-polarised): 22 s on 4 vCPUs (AMD EPYC).", "r²SCAN+SOC single point with density of states (6 atoms, 6×6×6 k-mesh, 12×12×12 k-mesh for the density of states): 77 s on 16 vCPUs (AMD EPYC).", "Together these used 2.4 vCPU-hours."]}}